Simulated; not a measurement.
{"property": "binding energies and charge levels of a defect pair", "host": "wurtzite GaN", "formula": "GaN", "space_group": "P6_3mc", "defect": "C on a site of Ga next to Cd on a site of Ga", "symbol": "C_Ga–Cd_Ga", "method": "The defects' values and the gaps are calculated by DFT, and not measured. The main ones are the hybrid HSE06's, with r²SCAN's beside them where those were obtained. The program is the DFT code, a plane-wave PAW code, at 420 eV, with one mean-value k-point in each supercell. In every functional the cell is held at r²SCAN's lattice, and the host's sites and the distances between them are r²SCAN's. At each charge r²SCAN relaxed many starts in the small cell (sites, bonds made or broken, spins and random moves), and the best of those in the main cell. HSE06 then relaxed the best few at the charges that might be stable, with further starts where a carrier might settle on one atom. Charged cells have Kumagai and Oba's correction (Phys. Rev. B 89, 195205), by our own code, with the static permittivity. Band edges are the perfect crystal's in the same functional, a hybrid's from a coarse mesh plus r²SCAN's change to a fine one, and they aren't shifted to the measured gap. As a check of the size, r²SCAN's lowest structures were relaxed again in the large cell. There is no spin–orbit coupling, dispersion term or vibrational energy. Each run's spin is collinear and fixed. Open shells with no net spin were tried only on dangling bonds in a covalent crystal, or where some moments had turned over by themselves. Holes on separate anions were mostly tried only with parallel spins, so their net spin is undecided.", "known_error": "Against 60 measured levels of pairs, most of them in Si and none a deep one in an oxide, this method's HSE06 missed by 0.09 eV on average and by at most 0.42, so close levels or spins may be in the wrong order, and 14 of the 60 came out metastable or at or beyond a band's edge. Against 18 measured binding energies HSE06 missed by 0.21 eV on average and by at most 0.74, nearly always binding too strongly. Other functionals' values weren't checked against measurements. Levels in wide-gap oxides and nitrides are probably less sure, since they move with the share of exact exchange. The large cell moved about 95% of r²SCAN's levels and bindings by 0.09 eV or less, though it tends to move a layered host's further. Searching 61 defects again, with three times the random moves, found a lower state in HSE06 for 5 of them, by 0.2 to 0.5 eV, and at 7 of 183 stable charges.", "definitions": "The two parts are nearest neighbours of their kinds of site, and an interstitial lies beside its partner or on an atom beside it. A binding energy is the separate parts' energy less the pair's, so it's positive where they attract. At a fixed charge the parts share it in the cheapest way that their counted states allow, which may leave a hole (h⁺) or an electron (e⁻) to the crystal. At a given Fermi level each has its own stable charge, and electrons come and go at that level. A neutral defect is the lowest of its neutral state and its charged ones with their carriers given to the crystal, at the band's edge or self-trapped. Each charge has the lowest sites, shape and spin that were found for it, so a level may join states on unlike sites. Levels are thermodynamic. Stable charges, structures and unlabelled values are HSE06's. A level at or just beyond an edge is of a localised state, and may lie inside the real gap, above all where HSE06's is too narrow. Another functional's values are for the same charges, from its own valence band, and may lie outside its own gap. They're left out where no such state was obtained in it, or its lowest isn't counted. A state isn't counted if a carrier has over 30% of its weight spread on the far half of the atoms, so shallow, hydrogen-like levels are missing, and such a donor or acceptor shows as charged across the gap. Nor is one in which the host breaks down at an extreme charge, by joining its anions with more holes than the parts bring or by further atoms leaving their sites, though most that have a milder charge's shape do count, as do most pairs with v_O at +2. Such states weren't searched in full. A state's energy is its cell's less the perfect cell's, with its electrons exchanged at the valence band's top and no reservoir for its atoms. Its nearest atoms are in Å from its middle. An atom's moment is the spin in its share of the cell, which can be a neighbour's dangling bond's. A small v is a vacancy.", "notes_with_values_in_HSE06_unless_they_name_another_method": [], "band_gap_eV": {"HSE06": 3.2, "r2SCAN": 2.35}, "binding_energies": {"at_fixed_charge": [{"reaction": "C_Ga(+1) + Cd_Ga(0) → C_Ga–Cd_Ga(+1)", "binding_eV": {"HSE06": 1.48, "r2SCAN": 1.24, "r2SCAN_in_the_large_cell": 1.24}}, {"reaction": "C_Ga(+1) + Cd_Ga(-1) → C_Ga–Cd_Ga(0)", "binding_eV": {"HSE06": 1.01, "r2SCAN": 1.07, "r2SCAN_in_the_large_cell": 1.03}}], "by_fermi_level_in_HSE06": [{"fermi_level": "the valence band's top", "reaction": "C_Ga(+2) + Cd_Ga(0) + e⁻ → C_Ga–Cd_Ga(+1)", "binding_eV": {"HSE06": 1.32}}, {"fermi_level": "mid-gap", "reaction": "C_Ga(+1) + Cd_Ga(-1) → C_Ga–Cd_Ga(0)", "binding_eV": {"HSE06": 1.01}}, {"fermi_level": "the conduction band's bottom", "reaction": "C_Ga(+1) + Cd_Ga(-1) → C_Ga–Cd_Ga(0)", "binding_eV": {"HSE06": 1.01}}], "between_neutral_defects_in_HSE06": {"binding_eV": {"HSE06": 3.74}, "with_their_carriers_in_the_crystal": ["C_Ga(+1)"]}, "further_apart_in_r2SCAN": {"charge": 0, "about": "Some pairings beyond nearest neighbours, on the nearest pair's kinds of site, each relaxed once at its spin, with no search. A negative energy means that it's bound more strongly.", "pairings": [{"sites_apart_Å": 4.5, "energy_above_the_nearest_pair_eV": {"r2SCAN": 0.72}}, {"sites_apart_Å": 4.5, "energy_above_the_nearest_pair_eV": {"r2SCAN": 0.75}}, {"sites_apart_Å": 4.5, "energy_above_the_nearest_pair_eV": {"r2SCAN": 0.79}}, {"sites_apart_Å": 4.5, "energy_above_the_nearest_pair_eV": {"r2SCAN": 0.81}}]}}, "stable_charges_in_HSE06": [1, 0], "charge_transition_levels": [{"transition": "(+1/0)", "above_valence_band_eV": {"HSE06": 0.94, "r2SCAN": 0.41, "r2SCAN_in_the_large_cell": 0.44}, "below_conduction_band_in_HSE06_eV": 2.26}], "parts_alone": {"C_Ga": {"stable_charges_in_HSE06": [2, 1], "charge_transition_levels": [{"transition": "(+2/+1)", "above_valence_band_eV": {"HSE06": 0.16, "r2SCAN": -0.27, "r2SCAN_in_the_large_cell": -0.27}, "below_conduction_band_in_HSE06_eV": 3.04}]}, "Cd_Ga": {"stable_charges_in_HSE06": [0, -1], "charge_transition_levels": [{"transition": "(0/-1)", "above_valence_band_eV": {"HSE06": 0.47, "r2SCAN": 0.24, "r2SCAN_in_the_large_cell": 0.23}, "below_conduction_band_in_HSE06_eV": 2.73}]}}, "states": [{"method": "HSE06", "charge": 3, "stable_for_fermi_levels_eV": null, "net_spin_μB": 3, "structure": "One C lies 0.66 Å from a 4-fold site of Ga, with 3 N at 1.37 to 1.41 Å. One Cd lies on a 4-fold site of Ga, with 4 N at 2.17 to 2.26 Å. Those two atoms are 3.25 Å apart. Its largest moments, in μB, are 0.88 on N, 0.47 on N, 0.42 on N and 0.40 on N.", "energy_eV": {"HSE06": -935.3}, "of_which_Kumagai_Oba_correction_eV": 1.338}, {"method": "HSE06", "charge": 2, "stable_for_fermi_levels_eV": null, "net_spin_μB": 2, "structure": "One C lies 0.65 Å from a 4-fold site of Ga, with 3 N at 1.36 to 1.42 Å. One Cd lies on a 4-fold site of Ga, with 4 N at 2.14 to 2.33 Å. Those two atoms are 3.32 Å apart. Its largest moments, in μB, are 0.87 on N and 0.50 on N.", "energy_eV": {"HSE06": -935.936}, "of_which_Kumagai_Oba_correction_eV": 0.617}, {"method": "HSE06", "charge": 1, "stable_for_fermi_levels_eV": [0.0, 0.94], "net_spin_μB": 1, "structure": "One C lies 0.66 Å from a 4-fold site of Ga, with 3 N at 1.35 to 1.42 Å. One Cd lies on a 4-fold site of Ga, with 4 N at 2.16 to 2.40 Å. Those two atoms are 3.37 Å apart. Its largest moments, in μB, are 0.86 on N.", "energy_eV": {"HSE06": -936.237}, "of_which_Kumagai_Oba_correction_eV": 0.159, "nearest_atoms": ["C 0.00 -1.21 -1.18", "Cd 0.00 1.21 1.18", "N 0.00 -0.97 0.15", "N -1.24 -1.44 -1.84", "N 1.24 -1.45 -1.84", "N -1.77 2.27 0.57", "N 1.77 2.28 0.56", "N 0.00 1.25 3.36", "Ga -1.57 -3.42 -1.29", "Ga 1.57 -3.42 -1.29", "N 0.00 1.59 -2.05"], "next_state_found": {"method": "HSE06", "higher_by_eV": {"HSE06": 0.34}, "net_spin_μB": 1, "structure": "One Cd lies on a 4-fold site of Ga, with 4 N at 2.16 to 2.30 Å. One C lies 0.64 Å from a 4-fold site of Ga, with 3 N at 1.37 to 1.42 Å. Those two atoms are 3.23 Å apart. Its largest moments, in μB, are 0.85 on N."}}, {"method": "HSE06", "charge": 0, "stable_for_fermi_levels_eV": [0.94, 3.2], "net_spin_μB": 0, "structure": "One C lies 0.64 Å from a 4-fold site of Ga, with 3 N at 1.35 to 1.43 Å. One Cd lies on a 4-fold site of Ga, with 4 N at 2.16 to 2.39 Å. Those two atoms are 3.32 Å apart.", "energy_eV": {"HSE06": -935.3}, "of_which_Kumagai_Oba_correction_eV": 0, "nearest_atoms": ["C 0.00 -1.19 -1.16", "Cd 0.00 1.19 1.16", "N 0.00 -0.99 0.18", "N -1.24 -1.46 -1.81", "N 1.24 -1.47 -1.81", "N -1.77 2.28 0.57", "N 1.77 2.28 0.57", "N -0.01 1.24 3.36", "Ga -1.57 -3.42 -1.27", "N 0.00 1.41 -1.96"], "next_state_found": {"method": "HSE06", "higher_by_eV": {"HSE06": 0.23}, "net_spin_μB": 0, "structure": "One C lies on a 4-fold site of Ga, with 4 N at 1.48 to 1.61 Å. One Cd lies on a 4-fold site of Ga, with 4 N at 2.17 to 2.25 Å. Those two atoms are 3.17 Å apart."}}, {"method": "HSE06", "charge": -1, "stable_for_fermi_levels_eV": null, "net_spin_μB": 1, "structure": "One C lies 0.64 Å from a 4-fold site of Ga, with 3 N at 1.42 to 1.47 Å. One Cd lies on a 4-fold site of Ga, with 4 N at 2.18 to 2.28 Å. Those two atoms are 3.26 Å apart. Its largest moments, in μB, are 0.56 on C.", "energy_eV": {"HSE06": -931.703}, "of_which_Kumagai_Oba_correction_eV": 0.167}], "search": {"charges_tried": [-2, -1, 0, 1, 2, 3, 4], "r2SCAN_relaxations_in_the_small_cell": 407, "r2SCAN_relaxations_in_the_main_cell": 51, "HSE06_relaxations": 18}, "host_crystal": {"lattice": "relaxed in r²SCAN", "primitive_cell_Å": ["3.1830 0.0000 0.0000", "-1.5915 2.7566 0.0000", "0.0000 0.0000 5.1833"], "atoms_Å": ["Ga 0.0000 1.8377 0.0001", "Ga 1.5915 0.9189 2.5917", "N 0.0000 1.8377 1.9530", "N 1.5915 0.9189 4.5447"], "static_permittivity_in_r2SCAN_xx_yy_zz": [9.6, 9.6, 10.6], "supercells": {"small": {"atoms": 72, "nearest_image_Å": 9.9}, "main": {"atoms": 156, "nearest_image_Å": 12.6, "matrix": [[3, -1, 1], [-2, -3, 2], [1, -2, -2]], "k_point": [0.23, 0.27, 0.25]}, "large": {"atoms": 312, "nearest_image_Å": 16.4}}}, "run_times": ["search of many r²SCAN relaxations, four at a time, in the small cell, 11 runs (72 atoms): 732 to 1,591 s each on 16 vCPUs (AMD EPYC, Intel Xeon).", "r²SCAN relaxation, in the main cell, 56 runs: 49 to 318 s each on 8 vCPUs (AMD EPYC, Intel Xeon).", "HSE06 band edges, in the primitive cell (4 atoms): 11 s on 32 vCPUs (AMD EPYC).", "r²SCAN band edges, in the primitive cell, 2 runs (4 atoms): 6 to 9 s each on 32 vCPUs (AMD EPYC).", "HSE06 relaxation, in the main cell, 19 runs: 6 to 29 s each on one H100.", "r²SCAN relaxation, in the large cell: 58 s on 32 vCPUs (AMD EPYC).", "r²SCAN relaxation, in the large cell, 2 runs: 6 to 10 s each on one H100."]}